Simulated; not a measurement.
{"formula": "Li2MgSi", "space_group": "P-43m", "property": "electronic permittivity and Born charges", "method": {"name": "HSE06 perturbation theory, with the ions held, on the structure from r²SCAN", "program": "dft", "known_error": "In our tests of HSE06 on 19 crystals without moments, the electronic permittivity was typically 2% from the measured one, and at worst 35% too low."}, "notes": ["The indices and the reflectance, at normal incidence, hold well below the gap and above the vibrations, and the polarisability is by Clausius and Mossotti's relation.", "Tensors have x along a and y in the plane of a and b, and a Born tensor is that of the atom at its site's listed position, with a row for each direction of the field. An element's sites are numbered in the structure's order.", "The structure's stability wasn't tested in HSE06.", "The remaining notes are on the crystal's structure and ground state.", "A real form can lie above another if it is made at high pressure or temperature. DFT can also misrank two forms, as r²SCAN puts rutile above anatase, and hcp Co above bcc."], "caution": "Some of these results are doubtful; see the notes after them.", "values": {"electronic_permittivity": 14.3, "refractive_index": 3.78, "principal_refractive_indices": [3.783, 3.783, 3.783], "birefringence": 0.0, "reflectance_below_the_gap": 0.339, "electronic_polarisability_Å3_per_formula_unit": 12.5, "electronic_permittivity_tensor": [[14.3, 0, 0], [0, 14.3, 0], [0, 0, 14.3]], "born_charges_e": [{"site": "Li1", "mean": 0.71}, {"site": "Li2", "mean": 0.71, "tensor": [[0.46, 0, 0], [0, 0.83, 0], [0, 0, 0.83]]}, {"site": "Li3", "mean": 1.4, "tensor": [[1.4, -0.01, -0.01], [-0.01, 1.4, -0.01], [-0.01, -0.01, 1.4]]}, {"site": "Mg1", "mean": 1.28}, {"site": "Mg2", "mean": 1.37, "tensor": [[1.85, 0, 0], [0, 1.13, 0], [0, 0, 1.13]]}, {"site": "Si", "mean": -3.46, "tensor": [[-3.46, 0.04, 0.04], [0.04, -3.46, 0.04], [0.04, 0.04, -3.46]]}]}, "structure": {"cell": {"a": 6.348}, "sites": [["Li", "1a", 0, 0, 0], ["Li", "3d", 0.5, 0, 0], ["Li", "4e", 0.227, 0.227, 0.227], ["Mg", "1b", 0.5, 0.5, 0.5], ["Mg", "3c", 0, 0.5, 0.5], ["Si", "4e", 0.7526, 0.7526, 0.7526]], "relaxed_in": "r²SCAN", "starting_structure": "a calculated one from the Materials Project"}, "ground_state": {"method": "r²SCAN", "program": "dft", "energy_above_hull_meV_per_atom": 7, "magnetic_order": "none"}, "notes_on_the_results": {"notes": ["Where the gap without exact exchange is narrow or closed, as it is here, HSE06's electronic permittivity can be far off.", "The remaining notes are on the crystal's structure and ground state.", "The crystal lies 7 meV per atom above another structure of this formula, one from our own calculations in space group P6_3mc.", "In r²SCAN, a gap as narrow as this crystal's is often half the real one, or less."]}, "run_times": {"this_property": ["HSE06 single point (16 atoms, 32 k-points): 13 s on 16 vCPUs (AMD EPYC).", "HSE06 DFPT permittivity and Born charges with their ground state (16 atoms, 32 k-points, 144-point k-mesh for the field's response in a reduced basis, 384-point k-mesh for the sum of the electric susceptibility, 2×2×2 k-mesh for the exact exchange in that response): 8.2 min on 32 vCPUs (AMD EPYC).", "Together these used 4.4 vCPU-hours."]}}